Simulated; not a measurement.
{"formula": "Fe3Pd12Pt", "space_group": "P4/mmm", "property": "orbital make-up of the electronic states", "method": {"name": "r²SCAN, with Löwdin's projections of the states", "program": "our DFT code", "known_error": "In our tests on 61 crystals, our DFT code and VASP agreed within 0.05 eV on a centre and 1 point on a share nine times in ten, but another choice of orbitals often changes a share by 10 to 60% of itself, and typically moves a centre by 0.1 eV, or by 0.3 for an early metal's d and 0.7 for a metal's p."}, "notes": ["Our DFT code projects the states on free atoms' orbitals, made orthogonal by Löwdin's method, and our own script averages over energy, so counts and shares are approximate.", "A shell's centre is the mean energy of the middle 80% of its filled states, over all its element's atoms, and its marks are the means around their 10% and 90% points. Its count includes its share of the bonds, so a formally empty shell has one too.", "Energies are from the Fermi level, and states are counted down to −12 eV. A shell may have gaps between its marks, so its centre is a mean and needn't be a level. Weight in a distant band can pull a mark far out, and the centre too.", "Densities of states are of both spins, and are converged to about 5%, except beside narrow peaks and in dips. Those at the Fermi level are averaged over about 0.1 eV, so beside a steep edge they take in its tail.", "The rest of the states lies in shells that aren't named, such as most elements' outer s, or in no orbital, as between the atoms. Most metals' empty p shells aren't projected on, so their neighbours' counts and shares take in part of that weight.", "These states are calculated without spin–orbit coupling, which would split Pt 5d.", "The remaining notes are on the crystal's structure and ground state.", "r²SCAN puts the magnetic metals Cr, Fe and Co too low in energy beside many of their compounds, so one that has been made can seem unstable, most of all where that element is among its competing phases.", "r²SCAN can give a metal moments that are too large, or that the real one lacks, and can choose the wrong order."], "structure": {"cell": {"a": 3.877, "c": 15.479}, "sites": [["Fe", "1a", 0, 0, 0], ["Fe", "2g", 0, 0, 0.2501], ["Pd", "1c", 0.5, 0.5, 0], ["Pd", "1d", 0.5, 0.5, 0.5], ["Pd", "2h", 0.5, 0.5, 0.2471], ["Pd", "4i", 0, 0.5, 0.1237], ["Pd", "4i", 0, 0.5, 0.3694], ["Pt", "1b", 0, 0, 0.5]], "relaxed_in": "r²SCAN", "starting_structure": "a calculated one from the Alexandria database"}, "values": {"filled_shells": {"Fe 3d": {"electrons_per_atom": 6.3, "centre_eV": -4.04, "lower_mark_eV": -5.5, "upper_mark_eV": -1.3}, "Pd 4d": {"electrons_per_atom": 9.3, "centre_eV": -2.89, "lower_mark_eV": -5.0, "upper_mark_eV": -0.8}, "Pt 5d": {"electrons_per_atom": 9.0, "centre_eV": -2.69, "lower_mark_eV": -5.0, "upper_mark_eV": -0.4}}, "states_at_the_fermi_level_per_eV_per_atom": 0.75, "mean_states_per_eV_per_atom_in_ranges_from_the_fermi_level": {"−1.5 to 0 eV": 1.27, "−0.3 to 0 eV": 0.92, "0 to 0.3 eV": 0.58, "0 to 1.5 eV": 0.78}, "shares_at_the_fermi_level_percent": {"Pd 4d": 67, "Fe 3d": 11, "Pt 5d": 8, "the rest": 14}, "states_at_the_fermi_level_per_eV_per_atom_of_its_element": {"Fe 3d": 0.46, "Pd 4d": 0.67, "Pt 5d": 0.95}}, "ground_state": {"method": "r²SCAN", "program": "our DFT code", "energy_above_hull_meV_per_atom": 24, "magnetic_order": "ferromagnetic"}, "notes_on_the_results": {"notes": ["Within 1.5 eV of the Fermi level the density of states, per eV and atom and averaged over about 0.1 eV, is highest (2.03) at the lower end of that range. Within 1.5 eV of the Fermi level it is lowest (0.28) at the upper end of that range."]}, "run_times": {"this_property": ["Our DFT code, r²SCAN single point with density of states (16 atoms, 243 k-points, 1,445-point k-mesh for the density of states, spin-polarised): 2.1 min on 16 vCPUs (Intel Xeon)."]}}